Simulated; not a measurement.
{"formula": "C6N2Se2S2Cl2", "space_group": "P2_1/c", "property": "Bader charges", "method": {"name": "r²SCAN+rVV10, with Bader's analysis of the density", "program": "our DFT code", "known_error": "In our tests on over 100 crystals, our DFT code's and VASP's mean charges of an element differed by 0.01 e in the median, and by about 0.3 e at most, in perchlorates, where our DFT code's match a calculation with all the electrons."}, "notes": ["Sites are numbered by element in the order of the structure's list, and are given only where an element's atoms differ by 0.05 e or more.", "A Bader charge is not an oxidation state: in a salt it's usually smaller, and in an alloy it also counts how the atoms share the space.", "Our own script averages the atoms' charges, and gives any maximum of the density on a bond between two like atoms of a non-metal or metalloid to those atoms."], "caution": "The crystal's structure or ground state is in some doubt; see the notes after the results.", "structure": {"cell": {"a": 7.311, "b": 3.926, "c": 17.3, "beta": 113.48}, "sites": [["C", "4e", 0.0186, 0.0674, 0.4238], ["C", "4e", 0.1464, 0.1037, 0.5777], ["C", "4e", 0.1738, 0.1777, 0.5008], ["N", "4e", 0.3329, 0.1627, 0.0021], ["Se", "4e", 0.481, 0.5432, 0.3962], ["S", "4e", 0.3307, 0.2499, 0.1701], ["Cl", "4e", 0.0389, 0.1537, 0.3302]], "relaxed_in": "r²SCAN+rVV10", "starting_structure": "a measured one from the Crystallography Open Database"}, "values": {"mean_charges_e": {"C": 0.22, "N": -1.18, "Se": 0.73, "S": 0.01, "Cl": -0.21}, "charges_of_unlike_sites_e": {"C1": 0.12, "C2": -0.16, "C3": 0.69}, "mean_basin_volumes_Å3": {"C": 8.5, "N": 13.8, "Se": 24.3, "S": 24.3, "Cl": 26.1}}, "ground_state": {"method": "r²SCAN+rVV10", "program": "our DFT code", "energy_above_hull_meV_per_atom": 294, "magnetic_order": "none"}, "notes_on_the_results": {"notes": ["The remaining notes are on the crystal's structure and ground state.", "In our tests on crystals of molecules, so narrow a gap in r²SCAN+rVV10 was typically 25 to 40% narrower than HSE06's, which may itself be too narrow."]}, "run_times": {"this_property": ["Our DFT code, r²SCAN+rVV10 single point with Bader charges (28 atoms, 96 k-points): 25 s on 16 vCPUs (AMD EPYC)."]}}